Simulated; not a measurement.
{"material": "amorphous W₇₆Al₁₈Nb₆", "nominal_atomic_percent": {"Al": 18.0, "Nb": 6.0, "W": 76.0}, "how_its_cells_were_made": "The learned potential PET-MAD-S 1.6 cooled 6 melts of about 100 atoms (starting temperature 3200 to 3700 K) at 37 to 110 K/ps, with its pressure corrected to DFT's, to 45% of their starting temperature, and then to 300 K in a few ps. VASP, in r²SCAN at one k-point, without spin, then relaxed each glass's atoms and volume at 0 K. So fast a quench leaves more disorder than a real glass has, and the composition may really crystallise or unmix.", "cell": "Number 6 of 6. One cell's values scatter about the glass's.", "atoms_in_the_cell": {"Al": 18, "Nb": 6, "W": 76}, "structure": {"method": "A learned potential's quench, relaxed in r²SCAN by VASP.", "cubic_cell_side_angstrom": 11.76, "positions_angstrom": {"Al": [[11.75, 2.75, 9.37], [5.48, 6.74, 3.32], [6.76, 4.88, 2.01], [6.68, 11.29, 0.82], [2.66, 10.34, 4.59], [9.74, 0.41, 3.49], [7.92, 1.94, 7.8], [6.91, 0.16, 3.28], [3.8, 8.98, 9.22], [3.19, 6.23, 8.51], [11.7, 9.19, 11.01], [0.39, 8.14, 1.81], [7.76, 6.33, 8.27], [0.17, 5.38, 4.15], [3.58, 10.63, 7.21], [5.85, 4.47, 11.5], [5.79, 7.54, 10.04], [4.57, 1.94, 3.68]], "Nb": [[7.23, 4.4, 6.45], [0.11, 10.17, 3.67], [6.01, 8.84, 7.45], [8.73, 9.73, 3.01], [1.9, 1.03, 3.97], [0.65, 3.24, 6.52]], "W": [[5.39, 2.64, 8.32], [2.46, 8.13, 11.56], [7.87, 6.09, 11.23], [10.71, 5.5, 1.57], [7.41, 9.71, 5.37], [11.24, 0.15, 10.64], [3.18, 8.56, 2.44], [1.04, 3.52, 2.12], [7.24, 8.77, 0.27], [4.26, 0.21, 11.59], [10.56, 10.39, 1.3], [9.29, 1.88, 10.08], [11.46, 0.94, 5.43], [1.75, 5.74, 6.45], [5.62, 4.33, 4.27], [3.83, 0.7, 9.15], [10.14, 10.4, 5.84], [5.97, 2.21, 1.28], [8.29, 3.44, 0.5], [5.09, 6.35, 6.48], [10.97, 2.71, 0.27], [4.63, 8.73, 4.83], [8.97, 0.99, 1.03], [9.48, 2.82, 5.58], [7.61, 3.89, 9.57], [8.93, 5.08, 3.83], [10.21, 4.82, 10.67], [8.87, 10.73, 11.01], [3.43, 5.65, 11.07], [5.18, 6.91, 0.79], [1.48, 7.99, 4.36], [1.84, 10.73, 0.98], [1.35, 4.16, 11.31], [6.68, 1.27, 10.4], [9.78, 3.93, 8.08], [2.89, 8.19, 6.73], [6.0, 0.02, 7.62], [2.5, 3.64, 4.24], [0.48, 6.58, 11.25], [3.33, 1.45, 6.43], [0.46, 5.33, 8.69], [10.9, 9.92, 8.58], [1.31, 0.78, 8.16], [4.01, 3.96, 6.44], [9.74, 7.77, 0.38], [4.36, 11.25, 2.48], [8.2, 0.42, 5.65], [10.44, 1.04, 7.72], [10.01, 5.78, 6.27], [2.97, 1.76, 1.62], [1.92, 10.66, 9.97], [11.65, 7.9, 6.48], [10.37, 2.95, 2.96], [5.4, 5.13, 8.94], [2.54, 3.4, 8.69], [5.11, 11.39, 5.12], [6.08, 9.2, 2.7], [0.9, 10.37, 6.68], [4.01, 4.26, 1.84], [8.23, 8.58, 9.56], [2.07, 6.04, 1.91], [8.96, 8.31, 7.0], [0.13, 0.86, 1.89], [7.38, 7.1, 5.19], [1.73, 1.48, 11.01], [8.47, 11.0, 8.24], [10.33, 7.09, 9.13], [7.72, 2.7, 3.46], [3.26, 6.11, 4.37], [8.05, 7.12, 2.29], [1.25, 8.04, 8.92], [4.62, 9.46, 0.26], [10.12, 7.69, 4.26], [6.18, 2.05, 5.74], [4.01, 2.86, 10.94], [6.09, 10.4, 9.99]]}}, "density": {"method": "The volume that VASP's r²SCAN gave after the learned potential's quench.", "known_error": "Against 31 measured amorphous metals it was 3% high on average, and its root-mean-square error in a change was 9%.", "g_per_cm3": 15.3}, "resistivity": {"method": "Calculated by the Kubo–Greenwood formula, in r²SCAN without spin, by our plane-wave PAW DFT code, at 500 eV on a shifted 3×3×3 mesh. The formula's delta function is broadened to a half-width of 0.1 eV at 1/e of its height. The conductivity is averaged over the axes. The structure is VASP's relaxed one, with no thermal motion, so the temperature enters only by the Fermi function. Spin–orbit coupling, localisation beyond the cell, and a real sample's impurities, voids and surfaces are left out.", "known_error": "It narrowly missed our bar on 93 measured amorphous metals with under 40% of Mn, Fe and Co. It was about 10% low on average, and the root-mean-square error of the logarithm was 26% (32% among films), against 53% for one constant. By a split made afterwards, the 71 that are based on transition metals give 21% against 28%, with 83% of clearly different pairs in the right order, where our bar is 85%. All ten that measure over 300 µΩ cm came out at 0.4 to 0.7 of that. Only one of the 93 held nitrogen, and none was a boride or phosphide of an early transition metal.", "cautions": ["Some of these results are doubtful; see the notes after them."], "at_300_k_microohm_cm": 166.0, "at_other_broadenings_microohm_cm": {"0.05 eV": 176.0, "0.2 eV": 168.0, "0.4 eV": 156.0}, "notes_on_the_results": {"cautions": ["In this cell, Bragg reflections are stronger than in most of our glasses, and such partial order can lower the resistivity.", "Among the checked alloys that were calculated at 100 to 200 µΩ cm, one constant did as well as this method (22%), so a small difference from another such alloy may not be real."]}}, "density_of_states": {"method": "Our sums over the same levels, in r²SCAN without spin, by our plane-wave PAW DFT code, each broadened by exp(−x²/s²) with s = 0.15 eV, and counting both spins.", "known_error": "It wasn't checked against measurements. A measured Sommerfeld coefficient is larger than the bare one, by the electrons' coupling to vibrations and spins.", "at_the_fermi_level_per_ev_and_atom": 0.58}, "run_times": ["r²SCAN ground state and Kubo–Greenwood sums in our DFT code (100 atoms): 257 s on 16 vCPUs (AMD EPYC)."]}